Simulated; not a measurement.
{"fragment": "Co(acac)3", "formula": "CoC15H21O6", "covered_by": "H*, 9 in the cell, or 6.1 a nm²", "abbreviations": {"acac": "acetylacetonate, C5H7O2"}, "face": "CoSi₂(111)", "about": "Part of a network of reactions for the thermal atomic layer deposition of CoSi2 on itself. The slab was cut from the crystal at rev-vdW-DF2's lattice (a = 5.349 Å), and is 10.7 Å thick, with its lowest 50% of atoms held and Si outermost. In rev-vdW-DF2 it had the lowest surface energy of 18 endings of 9 low-index faces that aren't polar, each in its smallest cell, at chemical potentials midway between those of the film's equilibria with its two neighbouring solids. In rev-vdW-DF2's tests of this slab with Cl, CO and an adatom, a finer k-mesh than the energies' moved an energy of adsorption by up to 0.02 eV (1.6%), a wider cell (where the site was the same) by 0.01 eV (1.2%), and more held layers by 0.09 eV (7.5%), where the percentages are of those energies' mean size.", "method": "Plane-wave PAW DFT in our DFT code. rev-vdW-DF2 made the structures and vibrations, from starts that learned potentials proposed, and r²SCAN+rVV10, optB88-vdW and RPBE are single points on those structures. optB88-vdW is close kin to rev-vdW-DF2, so their agreement shows little. RPBE has no dispersion, so it binds large fragments too weakly, to the slab and to each other. A star marks what is adsorbed. Energies are electronic, with no zero-point energy unless they say so. PET-MAD ran with D3 dispersion. The slab is Co48Si96, with its lowest 72 atoms held, in a cell of 1.49 nm² by 32.5 Å, with a dipole correction. Its k-mesh is 2×2 shifted for structures and 3×3 shifted for energies, which are extrapolated from a Gaussian smearing of 0.2 eV. Each energy had a search for lower electronic states. rev-vdW-DF2's also tested for a magnet, and the other methods have spin only where it found one. In a bond or a structure the slab's atoms are marked (s) and the layer's (l), and z is from the slab's highest atom under the layer alone. Atoms count as bonded within 1.22 times the sum of their covalent radii plus 0.1 Å, and hollows of different stacking aren't told apart. Wavenumbers are with the slab held still, so by the reduced mass the stretch of a bond to one of its atoms is too low, by up to about half where that atom is much the lighter. The layer is held still too, so the stretch of a heavy atom's bond to one of its light atoms can be several times too low. The layer's copies are spectators, and whatever the equation names is added to them. Every structure has that same count, which stay whole on the slab but are arranged anew, and its energy is taken against the layer alone, as its own search arranged it, which needn't be the lowest way. What is added can squeeze the spectators into the rest of a small cell, which can cost more than on a wide face at this coverage. Only a metal atom that is added, bare or in a complex, may bond to spectators, and not if one of its ligands is their like. Any other bond to one counts as another species, and so as another step. Whether such a layer would form, or last at a process's temperature, isn't tested here.", "the_layer_alone_in_rev-vdW-DF2": {"copies_by_their_bonds": {"H to 1 Co and 1 Si": 9}}, "known_errors": ["Against 9 binding energies of H, O and small molecules on Ru, Rh and Ir, derived from measurements, the mean absolute error was 0.33 eV (29% of the mean size) in rev-vdW-DF2, 0.49 (43%) in r²SCAN+rVV10, 0.33 (29%) in optB88-vdW and 0.29 (25%) in RPBE. In rev-vdW-DF2, all of them were too strong. RPBE's error is mostly that of NH₃ and two alkanes, which it binds too weakly or not at all. In rev-vdW-DF2, 7 differences between them of over 0.2 eV (0.61 on average) were 25% off, and 100% had the right sign. So rev-vdW-DF2 missed our pass mark (0.2 eV and 25%, with differences under 50% off and 85% right in sign). Trends between faces are barely tested. No measured case had a halogen, a precursor or a large ligand, or was on Mo or a compound.", "In all 26 whole reactions that were checked against tabulated enthalpies (of metal halides, carbonyls and RuO₄), all four methods put the way from the gaseous precursor to the film too far uphill, by a mean 1.6 to 1.9 eV a molecule (47% to 57% of the mean size). Their spread doesn't show this error, and how it's shared among the steps is unknown.", "That check is of clean faces. Among spectators only two values were checked, water's binding among O on Ru and CO's barrier to burning among O on Rh (with 0.44 of a layer, against the measured 0.5), and the mean absolute error was 0.18 eV (20% of the mean size) in rev-vdW-DF2, 0.33 (37%) in r²SCAN+rVV10, 0.18 (21%) in optB88-vdW and 0.27 (30%) in RPBE. These are too few for a pass.", "A lower arrangement may exist. A fragment that is no step's reactant has seldom had such a start.", "Of 161 random states and tops on covered faces, a search twice as long from another seed found one lower by over 0.1 eV for 29 (18%), by 1.12 eV at most, and only a higher one for 25. It found one for 1 of the 2 that had none.", "In 14 random cases with no spin in the narrower cells, VASP's r²SCAN+rVV10 gave the saddles' heights over their two ends within 0.008 eV of this program's on average (1.0% of their mean size), and 0.04 eV at worst."], "search": "The learned potential PET-MAD relaxed 56 starts, and then 32 changes to the lowest. The starts brought the free molecule down onto the layer or into a hole in it, or took its poses from the clean face, so a lower form may lie behind a barrier. One more had DFT's state on the clean face, held while the spectators settled. Another learned potential relaxed the lowest again. DFT relaxed 4 of the proposed structures.", "reaction": "Co(acac)3(g) → Co(acac)3*", "its_energy_eV": {"covered": {"rev-vdW-DF2": -0.71, "r²SCAN+rVV10": -1.0, "optB88-vdW": -0.9, "RPBE": 1.85, "range": "2.85 eV, 256% of their mean size (0.29 eV without RPBE)", "signs": "differ, but only by RPBE's"}, "clean": {"rev-vdW-DF2": -0.93, "r²SCAN+rVV10": -1.28, "optB88-vdW": -1.08, "RPBE": 1.53}}, "rise_from_the_clean_face_eV": {"rev-vdW-DF2": 0.22, "r²SCAN+rVV10": 0.27, "optB88-vdW": 0.18, "RPBE": 0.32, "range": "0.14 eV, 57% of their mean size (0.09 eV without RPBE)", "signs": "agree"}, "in_rev-vdW-DF2": {"bonded": "C to 1 Si; C to 1 Co; O to 1 Si", "bonded_on_the_clean_face": "C to 1 Si; C to 1 Co; O to 1 Si", "bonds_to_the_slab_Å": {"C22–Si(s)": [2.0], "C24–Co(s)": [2.09], "O29–Si(s)": [1.76]}, "own_bonds_Å": {"C2–C6": 1.51, "Co1–O7": 1.88, "C6–O7": 1.28, "C6–C8": 1.4, "C8–C10": 1.4, "C10–C11": 1.51, "Co1–O15": 1.91, "C10–O15": 1.28, "C16–C20": 1.5, "Co1–O21": 1.94, "C20–O21": 1.26, "C20–C22": 1.46, "C22–C24": 1.52, "C24–C25": 1.53, "Co1–O29": 1.99, "C24–O29": 1.48, "C30–C34": 1.5, "Co1–O35": 1.88, "C34–O35": 1.28, "C34–C36": 1.4, "C36–C38": 1.41, "C38–C39": 1.5, "Co1–O43": 1.91, "C38–O43": 1.28}, "bader_charge_e": -1.14, "bader_charges_e": {"Co1": 1.4, "C2": 0.02, "C6": 0.76, "O7": -1.07, "C8": -0.05, "C10": 0.75, "C11": 0.02, "O15": -1.06, "C16": 0.0, "C20": 0.83, "O21": -1.07, "C22": -0.5, "C24": 0.23, "C25": 0.01, "O29": -1.22, "C30": 0.02, "C34": 0.73, "O35": -1.06, "C36": -0.06, "C38": 0.76, "C39": 0.01, "O43": -1.06}, "work_function_eV": {"the_layer_alone": 4.53, "with_it": 3.28}, "to_the_nearest_spectators_Å": ["H23–H(l) 2.27", "H26–H(l) 2.30", "H33–H(l) 2.46"], "structure_Å": "Co1 0.00 0.00 3.52; C2 3.03 -1.97 5.56; H3 2.73 -3.01 5.37; H4 3.81 -1.71 4.83; H5 3.44 -1.89 6.58; C6 1.85 -1.05 5.36; O7 1.26 -1.20 4.24; C8 1.48 -0.14 6.36; H9 2.05 -0.12 7.29; C10 0.37 0.71 6.24; C11 -0.04 1.60 7.39; H12 0.62 1.48 8.26; H13 -1.07 1.37 7.68; H14 -0.02 2.65 7.06; O15 -0.37 0.82 5.20; C16 -3.58 -2.27 3.41; H17 -3.75 -2.19 4.49; H18 -3.86 -3.26 3.04; H19 -4.23 -1.53 2.90; C20 -2.15 -1.93 3.08; O21 -1.60 -1.07 3.80; C22 -1.57 -2.57 1.91; H23 -1.74 -3.66 2.01; C24 -0.10 -2.34 1.57; C25 0.77 -3.24 2.44; H26 1.84 -3.03 2.30; H27 0.59 -4.31 2.19; H28 0.53 -3.12 3.50; O29 0.26 -0.92 1.78; C30 2.72 3.11 3.53; H31 2.66 4.16 3.24; H32 3.00 3.04 4.60; H33 3.51 2.61 2.95; C34 1.41 2.40 3.35; O35 1.50 1.12 3.29; C36 0.21 3.12 3.30; H37 0.26 4.20 3.42; C38 -1.06 2.53 3.11; C39 -2.29 3.38 3.20; H40 -2.69 3.26 4.22; H41 -3.06 3.02 2.49; H42 -2.08 4.44 3.01; O43 -1.25 1.28 2.89; Si(s) -2.41 -2.43 0.10; Co(s) -0.13 -2.51 -0.51; Si(s) 0.82 -0.52 0.15; H(l) -3.17 -5.00 0.86; H(l) 3.48 -3.73 0.85; H(l) 3.45 3.90 0.85"}, "run_times": ["a search for a fragment's layers with the learned potential PET-MAD (179 atoms): 4,039 s on 16 vCPUs (Intel Xeon).", "anneals by molecular dynamics, and relaxations with a learned potential, and not DFT (153 atoms): 108 s on one shared H100.", "relaxations with a learned potential, and not DFT, 2 runs (153 to 196 atoms): 1 to 2 s each on one shared H100.", "rev-vdW-DF2 relaxation of a slab in our DFT code, 8 runs (153 to 196 atoms): 73 to 1,071 s each on 16 vCPUs (AMD EPYC, Intel Xeon).", "rev-vdW-DF2 single point on a slab in our DFT code, with a search for lower electronic states, 3 runs (153 atoms): 175 to 980 s each on 16 vCPUs (AMD EPYC, Intel Xeon).", "a search for a fragment's poses with the learned potential PET-MAD (187 atoms): 3,023 s on 16 vCPUs (AMD EPYC).", "a search for a fragment's poses among spectators with the learned potential PET-MAD (196 atoms): 1,065 s on 16 vCPUs (Intel Xeon).", "a search for spectators' places around a held fragment with the learned potential PET-MAD (196 atoms): 142 s on 16 vCPUs (AMD EPYC).", "r²SCAN+rVV10 single point on a slab in our DFT code, with a search for lower electronic states, 2 runs (153 to 196 atoms): 431 to 852 s each on 16 vCPUs (Intel Xeon).", "optB88-vdW single point on a slab in our DFT code, with a search for lower electronic states, 2 runs (153 to 196 atoms): 92 to 208 s each on 16 vCPUs (AMD EPYC, Intel Xeon).", "RPBE single point on a slab in our DFT code, with a search for lower electronic states, 2 runs (153 to 196 atoms): 82 to 229 s each on 16 vCPUs (AMD EPYC, Intel Xeon).", "a run of our DFT code that needed more memory, 2 runs (196 atoms): 350 to 516 s each on 16 vCPUs (AMD EPYC, Intel Xeon).", "rev-vdW-DF2 single point on a slab in our DFT code, with a search for lower electronic states, 2 runs (196 atoms): 378 to 398 s each on 32 vCPUs (AMD EPYC).", "rev-vdW-DF2 force constants of an adsorbate by finite differences in our DFT code, 8 runs (196 atoms): 1,067 to 3,208 s each on 16 vCPUs (AMD EPYC, Intel Xeon)."]}